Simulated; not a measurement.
{"formula": "InGa3P4", "space_group": "P-43m", "property": "band gap", "method": {"name": "HSE06, without phonons or spin–orbit coupling, but for the values that name the coupling", "program": "dft", "known_error": "In our tests on 150 semiconductors to which it gave 1 to 4 eV, HSE06 missed the measured gap by 0.3 eV on average, and was up to about 1 eV too narrow in ionic ones."}, "values": {"band_gap_eV": 2.05, "gap_type": "direct", "valence_top_at": "Γ", "conduction_bottom_at": "Γ", "least_direct_gap_eV": 2.05, "band_gap_with_spin_orbit_eV": 2.02}, "structure": {"cell": {"a": 5.566}, "sites": [["In", "1a", 0, 0, 0], ["Ga", "3c", 0, 0.5, 0.5], ["P", "4e", 0.2602, 0.2602, 0.2602]], "relaxed_in": "r²SCAN", "starting_structure": "an ordered model of a disordered alloy, made by putting other elements into a structure from the Materials Project or the Crystallography Open Database and relaxing it with the learned potential PET-OMat"}, "ground_state": {"method": "r²SCAN", "program": "dft", "energy_above_hull_meV_per_atom": 25, "band_gap_eV": 1.6, "magnetic_order": "none"}, "notes_on_the_results": {"notes": ["The gap with spin–orbit coupling is HSE06's, less the 0.03 eV that the coupling takes from the gap in r²SCAN on this structure."]}, "run_times": {"this_property": ["HSE06 single point with band energies (8 atoms, 54 k-points, bands at 1 k-point): 12 s on 16 vCPUs (AMD EPYC).", "r²SCAN+SOC single point with band energies (8 atoms, 54 k-points, with a search for the band edges over many further k-points): 19 s on 16 vCPUs (AMD EPYC).", "Together these used 8.3 vCPU-minutes.", "Of these, the runs added for a study of the band edges with spin–orbit coupling (methods run: r²SCAN+SOC) used 5.1 vCPU-minutes.", "A calculation may also rest on runs that weren't added for it."]}}